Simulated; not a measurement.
{"formula": "Pd3Pt3B2", "space_group": "Cmcm", "property": "orbital make-up of the electronic states", "method": {"name": "r²SCAN, with Löwdin's projections of the states", "program": "our DFT code", "known_error": "In our tests on 61 crystals, our DFT code and VASP agreed within 0.05 eV on a centre and 1 point on a share nine times in ten, but another choice of orbitals often changes a share by 10 to 60% of itself, and typically moves a centre by 0.1 eV, or by 0.3 for an early metal's d and 0.7 for a metal's p."}, "notes": ["Our DFT code projects the states on free atoms' orbitals, made orthogonal by Löwdin's method, and our own script averages over energy, so counts and shares are approximate.", "A shell's centre is the mean energy of the middle 80% of its filled states, over all its element's atoms, and its marks are the means around their 10% and 90% points. Its count includes its share of the bonds, so a formally empty shell has one too.", "Energies are from the Fermi level, and states are counted down to −12 eV, or −17 for B 2p. A shell may have gaps between its marks, so its centre is a mean and needn't be a level. Weight in a distant band can pull a mark far out, and the centre too.", "Densities of states are of both spins, and are converged to about 5%, except beside narrow peaks and in dips. Those at the Fermi level are averaged over about 0.1 eV, so beside a steep edge they take in its tail.", "The rest of the states lies in shells that aren't named, such as most elements' outer s, or in no orbital, as between the atoms. Most metals' empty p shells aren't projected on, so their neighbours' counts and shares take in part of that weight.", "These states are calculated without spin–orbit coupling, which would split Pt 5d."], "values": {"filled_shells": {"Pd 4d": {"electrons_per_atom": 9.2, "centre_eV": -3.0, "lower_mark_eV": -5.5, "upper_mark_eV": -1.0}, "Pt 5d": {"electrons_per_atom": 8.9, "centre_eV": -3.67, "lower_mark_eV": -6.4, "upper_mark_eV": -1.1}, "B 2p": {"electrons_per_atom": 2.4, "centre_eV": -5.29, "lower_mark_eV": -7.1, "upper_mark_eV": -1.9}}, "states_at_the_fermi_level_per_eV_per_atom": 0.41, "mean_states_per_eV_per_atom_in_ranges_from_the_fermi_level": {"−1.5 to 0 eV": 0.89, "−0.3 to 0 eV": 0.58, "0 to 0.3 eV": 0.36, "0 to 1.5 eV": 0.31}, "shares_at_the_fermi_level_percent": {"Pd 4d": 38, "Pt 5d": 34, "B 2p": 10, "the rest": 18}, "states_at_the_fermi_level_per_eV_per_atom_of_its_element": {"Pd 4d": 0.42, "Pt 5d": 0.37, "B 2p": 0.17}}, "structure": {"cell": {"a": 3.718, "b": 10.321, "c": 11.146}, "sites": [["Pd", "4c", 0, 0.1354, 0.25], ["Pd", "8f", 0, 0.4872, 0.1262], ["Pt", "4c", 0, 0.8323, 0.25], ["Pt", "8f", 0, 0.1501, 0.0074], ["B", "8f", 0, 0.3111, 0.6136]], "relaxed_in": "r²SCAN", "starting_structure": "a calculated one from the Alexandria database"}, "ground_state": {"method": "r²SCAN", "program": "our DFT code", "energy_above_hull_meV_per_atom": 23, "magnetic_order": "none"}, "notes_on_the_results": {"notes": ["Within 1.5 eV of the Fermi level the density of states, per eV and atom and averaged over about 0.1 eV, is highest (1.42) at −1.25 eV. Within 1.5 eV of the Fermi level it is lowest (0.25) at the upper end of that range."]}, "run_times": {"this_property": ["Our DFT code, r²SCAN single point with density of states (16 atoms, 400 k-points, 2,166-point k-mesh for the density of states): 2.1 min on 16 vCPUs (Intel Xeon)."]}}